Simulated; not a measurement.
{"formula": "CsTbCdSe3", "space_group": "Cmcm", "property": "the gap and the moments in a hybrid functional", "method": {"name": "a hybrid functional, starting from the crystal as relaxed in r²SCAN+rVV10", "program": "dft", "settings": {"hybrid": "B3LYP"}, "run_in": "B3LYP", "as_run": ["The DFT code calculated the crystal as relaxed in r²SCAN+rVV10, with no atom moved, in B3LYP, which has 20% exact exchange at every range, with parameters fitted to molecules."], "in_general": "Bands and any moments are made self-consistent in the hybrid from the ground state's magnetic order, with atoms held and without spin–orbit coupling. The less a crystal screens, the more exact exchange it needs. In our tests against 125 nonmagnetic solids' measured gaps, HSE06 was mostly nearer where PBE0 gave under 5 eV, which averaged 0.5 too wide. PBE0 was nearer above. Beyond 6.5 eV both fell short. The DFT code gives the levels and the moments, and our own scripts find the band edges among them.", "caveats": ["The 4f electrons of Tb are held in the core, so these bands lack their levels, some of which may really lie inside a gap.", "Our PAW files hold the 4f electrons of Tb in the core, as those of a trivalent ion, so its 4f moments and levels are left out unless a method treats that shell by name."]}, "notes": ["The DFT code calculated the crystal as relaxed in r²SCAN+rVV10, with no atom moved, in B3LYP, which has 20% exact exchange at every range, with parameters fitted to molecules.", "The 4f electrons of Tb are held in the core, so these bands lack their levels, some of which may really lie inside a gap."], "structure": {"cell": {"a": 4.254, "b": 15.818, "c": 11.094}, "sites": [["Cs", "4c", 0, 0.257, 0.25], ["Tb", "4a", 0, 0, 0], ["Cd", "4c", 0, 0.5427, 0.25], ["Se", "4c", 0, 0.9405, 0.25], ["Se", "8f", 0, 0.3787, 0.5449]], "relaxed_in": "r²SCAN+rVV10", "starting_structure": "a measured one from the Crystallography Open Database"}, "values": {"band_gap_by_B3LYP_in_eV": 3.43}, "notes_on_the_results": {"notes": ["Band gap (B3LYP): 3.43 eV, direct, at Γ. r²SCAN+rVV10's own gap is 2.61 eV, from Γ to the zone-boundary point k = (0, 1, 0), and its least direct gap is 2.64 eV. Here k is in the reciprocal axes of the conventional cell."]}, "run_times": {"this_calculation": ["B3LYP single point with band energies (12 atoms, 24 k-points, bands at 3 k-points): 77 s on 16 vCPUs (AMD EPYC)."]}}